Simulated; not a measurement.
{"formula": "C18H10Cl2N2", "space_group": "P2_1/c", "property": "band gap", "method": {"name": "HSE06, without phonons or spin–orbit coupling, but for the values that name the coupling", "program": "dft", "known_error": ""}, "notes": ["HSE06's band edges were sought on its k-mesh, at points where the ground state's bands lie at or near their edges, and where its own levels pointed to a narrower gap. So a place that symmetry doesn't fix is usually taken from those bands, and is only rough.", "Coordinates of k are in the reciprocal axes of the conventional cell."], "structure": {"cell": {"a": 14.649, "b": 5.768, "c": 7.663, "beta": 100.07}, "sites": [["C", "4e", 0.04, 0.2201, 0.463], ["C", "4e", 0.0503, 0.6594, 0.1105], ["C", "4e", 0.0907, 0.0574, 0.5753], ["C", "4e", 0.1846, 0.0542, 0.6709], ["C", "4e", 0.197, 0.6618, 0.2602], ["C", "4e", 0.2583, 0.2104, 0.6837], ["C", "4e", 0.2815, 0.7238, 0.3626], ["C", "4e", 0.3422, 0.1449, 0.7851], ["C", "4e", 0.3544, 0.5684, 0.3733], ["H", "4e", 0.0697, 0.1147, 0.9352], ["H", "4e", 0.1037, 0.5598, 0.7769], ["H", "4e", 0.2514, 0.1245, 0.115], ["H", "4e", 0.2913, 0.611, 0.9304], ["H", "4e", 0.4212, 0.6121, 0.4506], ["N", "4e", 0.116, 0.7125, 0.7207], ["Cl", "4e", 0.4361, 0.1664, 0.3057]], "relaxed_in": "r²SCAN+rVV10", "starting_structure": "a measured one from the Crystallography Open Database"}, "values": {"band_gap_eV": 2.86, "gap_type": "indirect", "valence_top_at": "zone-boundary point k = (0.5, 0, 0)", "conduction_bottom_at": "near k = (0, 0.43, 0)", "least_direct_gap_eV": 2.91, "least_direct_gap_at": "zone-boundary point k = (0.5, 0.5, −0.5)", "band_gap_with_spin_orbit_eV": 2.86}, "ground_state": {"method": "r²SCAN+rVV10", "program": "dft", "energy_above_hull_meV_per_atom": 255, "band_gap_eV": 2.24, "magnetic_order": "none"}, "notes_on_the_results": {"notes": ["Spin–orbit coupling doesn't change the gap in r²SCAN on this structure, and so is taken not to change HSE06's."]}, "run_times": {"this_property": ["HSE06 single point with band energies (64 atoms, 18 k-points, bands at 8 k-points): 49 s on 32 vCPUs (Intel Xeon).", "r²SCAN single point, 2 runs (64 atoms): 13 s (18 k-points) and 35 s (72 k-points) on 16 vCPUs (Intel Xeon).", "r²SCAN single point with band energies, 2 runs (64 atoms, 18 k-points): 18 s (bands at 69 k-points) and 45 s (bands at 90 k-points) on 16 vCPUs.", "r²SCAN+SOC single point with band energies (64 atoms, 18 k-points, with a search for the band edges over many further k-points): 44 s on 16 vCPUs (Intel Xeon).", "Together these used 67 vCPU-minutes.", "Of these, the runs added for a study of the band edges with spin–orbit coupling (methods run: r²SCAN, r²SCAN+SOC) used 41 vCPU-minutes.", "A calculation may also rest on runs that weren't added for it."]}}